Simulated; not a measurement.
{"formula": "Ca2In2S5", "space_group": "P-3m1", "property": "band gap under pressure", "method": {"name": "r²SCAN+rVV10, from cells of slightly less and more volume with the shape and atoms relaxed, at 0 K", "program": "dft", "known_error": "In our tests of r²SCAN on nine mostly stiff crystals without moments, the gap's dE/d ln V was on average 1.0 eV from the measured one and its dE/dP 7 meV per GPa, though a soft crystal's error per GPa can be many times that."}, "notes": ["Its molecules, chains or layers are only weakly bound to one another, so the modulus, and any slope per GPa, is rough.", "The remaining notes are on the crystal's structure and ground state.", "The gap in r²SCAN+rVV10 is typically 20 to 30% too narrow, by our tests."], "structure": {"cell": {"a": 4.014, "c": 16.074}, "sites": [["Ca", "2d", "1/3", "2/3", 0.1024], ["In", "2d", "1/3", "2/3", 0.6567], ["S", "1a", 0, 0, 0], ["S", "2d", "1/3", "2/3", 0.4081], ["S", "2d", "1/3", "2/3", 0.8041]], "relaxed_in": "r²SCAN+rVV10", "starting_structure": "a calculated one, made by putting other elements into a structure from the Materials Project or the Crystallography Open Database and relaxing it with the learned potential PET-OMat"}, "values": {"gap_slope_with_pressure_meV_per_GPa": 56.0, "gap_slope_with_log_volume_eV": -2.32, "least_direct_gap_slope_with_log_volume_eV": -2.32, "hydrostatic_bulk_modulus_GPa": 41.4}, "ground_state": {"method": "r²SCAN+rVV10", "program": "dft", "energy_above_hull_meV_per_atom": 40, "band_gap_eV": 1.11, "magnetic_order": "none"}, "notes_on_the_results": {"notes": ["With 2% less and more volume (steps of 0.02 in ln V), and the shape and atoms relaxed, the pressure changes by +0.93 and −0.73 GPa, which is a bulk modulus of 41.4 GPa. Each 1% of volume changes a by 0.24% and c by 0.53%.", "The r²SCAN+rVV10 gap changes by +51 meV when squeezed and by −42 meV when stretched, so dE/d ln V is −2.32 eV and dE/dP is 56.0 meV per GPa.", "The gap stays direct, so the least direct gap has nearly the same slope."]}, "run_times": {"this_property": ["r²SCAN+rVV10 relaxation in a fixed cell, 7 runs (9 atoms, 225 k-points): from 6 s (1 step) to 16 s (5 steps) on 16 vCPUs (AMD EPYC), summing to 69 s.", "r²SCAN+rVV10 single point with band energies, 3 runs (9 atoms, 72 k-points): from 8 s (bands at 33 k-points) to 8 s (bands at 26 k-points) on 4 vCPUs (AMD EPYC), summing to 24 s.", "Together these used 20 vCPU-minutes."]}}